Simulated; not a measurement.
{"series": "H on N's site in different crystals, at a charge of +2, as a scatterer of heat", "what_changes": "the host, in order of its own conductivity", "about": "These values are gathered from the members' own records, and the series may have further members that aren't given here. A pair of members is compared in the methods that have both. The methods disagree on it if two put it in opposite orders, each by more than any stated margin, and it's otherwise too close to tell if one is within that margin. Signs are counted likewise. A percentage is null where the mean size is within the margin. Agreement between methods doesn't show that they're right.", "quantities": [{"quantity": "the thermal resistivity that 1e20 defects per cm³ add at 300 K, in m K/kW", "methods_and_checks": ["Each value is from VASP's force constants in that method, our T-matrix for one defect, and phono3py's Boltzmann equation, with our own sum over the three lowest branches. HSE06 and PBEsol take part of their force constants from r²SCAN, so the three aren't independent. Scattering by free carriers is left out, and for dopants that give them the measured added resistivity is typically four times r²SCAN's. For other impurities r²SCAN's is typically off by a factor of 1.6, either way. Both missed our pass mark of 1.5. Defects nearly always lower the conductivity, so the tally of signs says little here."], "members": [{"member": "InN", "note": "It's rough in every method, for a reason that its own record gives.", "r²SCAN": 18.9, "HSE06": 17.2, "PBEsol": 18.3}, {"member": "β-Si3N4", "note": "It's rough in every method, for a reason that its own record gives. It's at 2c (0.3333, 0.6667, 0.25). Our conductivity of pure β-Si3N4 is 1.5 to 2 times the measured one.", "r²SCAN": 4.84, "HSE06": 5.44, "PBEsol": 6.19}, {"member": "AlN", "r²SCAN": 3.35, "HSE06": 3.4, "PBEsol": 3.76}, {"member": "cubic BN", "note": "It's rough in HSE06, for a reason that its own record gives.", "r²SCAN": 1.81, "HSE06": 1.7}], "agreement": {"all methods": {"on_each_member's_sign": {"agree": 4, "disagree": 0}, "on_each_pair's_order": {"agree": 6, "disagree": 0}}, "HSE06 against r²SCAN": {"on_each_member's_sign": {"agree": 4, "disagree": 0}, "on_each_pair's_order": {"agree": 6, "disagree": 0}, "mean_difference": -0.29, "mean_absolute_difference_as_percent_of_the_mean_size": 8.5, "mean_absolute_difference_in_changes_between_members_as_percent_of_their_mean_size": 13.4}, "PBEsol against r²SCAN": {"on_each_member's_sign": {"agree": 3, "disagree": 0}, "on_each_pair's_order": {"agree": 3, "disagree": 0}, "mean_difference": 0.387, "mean_absolute_difference_as_percent_of_the_mean_size": 8.7, "mean_absolute_difference_in_changes_between_members_as_percent_of_their_mean_size": 12.5}}}, {"quantity": "the fall in the conductivity, as a mean over directions, at 300 K with 1e20 defects per cm³, in per cent", "methods_and_checks": ["Each value is from VASP's force constants in that method, our T-matrix for one defect, and phono3py's Boltzmann equation, with our own sum over the three lowest branches. HSE06 and PBEsol take part of their force constants from r²SCAN, so the three aren't independent. Scattering by free carriers is left out, and for dopants that give them the measured added resistivity is typically four times r²SCAN's. For other impurities r²SCAN's is typically off by a factor of 1.6, either way. Both missed our pass mark of 1.5. Defects nearly always lower the conductivity, so the tally of signs says little here."], "members": [{"member": "InN", "note": "It's rough in every method, for a reason that its own record gives.", "r²SCAN": 68.3, "HSE06": 68.7, "PBEsol": 66.6}, {"member": "β-Si3N4", "note": "It's rough in every method, for a reason that its own record gives. It's at 2c (0.3333, 0.6667, 0.25). Our conductivity of pure β-Si3N4 is 1.5 to 2 times the measured one.", "r²SCAN": 50.2, "HSE06": 53.0, "PBEsol": 50.5}, {"member": "AlN", "r²SCAN": 53.2, "HSE06": 53.2, "PBEsol": 53.7}, {"member": "cubic BN", "note": "It's rough in HSE06, for a reason that its own record gives.", "r²SCAN": 58.8, "HSE06": 59.9}], "agreement": {"margin": 1.0, "all methods": {"on_each_member's_sign": {"agree": 4, "disagree": 0}, "on_each_pair's_order": {"agree": 5, "disagree": 0, "too_close_to_tell": 1}}, "HSE06 against r²SCAN": {"on_each_member's_sign": {"agree": 4, "disagree": 0}, "on_each_pair's_order": {"agree": 5, "disagree": 0, "too_close_to_tell": 1}, "mean_difference": 1.08, "mean_absolute_difference_as_percent_of_the_mean_size": 1.9, "mean_absolute_difference_in_changes_between_members_as_percent_of_their_mean_size": 15.2}, "PBEsol against r²SCAN": {"on_each_member's_sign": {"agree": 3, "disagree": 0}, "on_each_pair's_order": {"agree": 3, "disagree": 0}, "mean_difference": -0.3, "mean_absolute_difference_as_percent_of_the_mean_size": 1.5, "mean_absolute_difference_in_changes_between_members_as_percent_of_their_mean_size": 12.2}}}, {"quantity": "the guest's mean stiffness against being moved alone, as a change in per cent from that of the atom that it replaces", "methods_and_checks": ["Each value is from VASP's force constants in that method, our T-matrix for one defect, and phono3py's Boltzmann equation, with our own sum over the three lowest branches. HSE06 and PBEsol take part of their force constants from r²SCAN, so the three aren't independent. Scattering by free carriers is left out, and for dopants that give them the measured added resistivity is typically four times r²SCAN's. For other impurities r²SCAN's is typically off by a factor of 1.6, either way. Both missed our pass mark of 1.5."], "members": [{"member": "InN", "note": "It's rough in every method, for a reason that its own record gives.", "r²SCAN": -91.0, "HSE06": -91.0, "PBEsol": -91.0}, {"member": "β-Si3N4", "note": "It's rough in every method, for a reason that its own record gives. It's at 2c (0.3333, 0.6667, 0.25). Our conductivity of pure β-Si3N4 is 1.5 to 2 times the measured one.", "r²SCAN": -86.0, "HSE06": -87.0, "PBEsol": -87.0}, {"member": "AlN", "r²SCAN": -86.0, "HSE06": -86.0, "PBEsol": -87.0}, {"member": "cubic BN", "note": "It's rough in HSE06, for a reason that its own record gives.", "r²SCAN": -89.0, "HSE06": -89.0}], "agreement": {"margin": 2.0, "all methods": {"on_each_member's_sign": {"agree": 4, "disagree": 0}, "on_each_pair's_order": {"agree": 3, "disagree": 0, "too_close_to_tell": 3}}, "HSE06 against r²SCAN": {"on_each_member's_sign": {"agree": 4, "disagree": 0}, "on_each_pair's_order": {"agree": 3, "disagree": 0, "too_close_to_tell": 3}, "mean_difference": -0.25, "mean_absolute_difference_as_percent_of_the_mean_size": 0.3, "mean_absolute_difference_in_changes_between_members_as_percent_of_their_mean_size": 16.7}, "PBEsol against r²SCAN": {"on_each_member's_sign": {"agree": 3, "disagree": 0}, "on_each_pair's_order": {"agree": 2, "disagree": 0, "too_close_to_tell": 1}, "mean_difference": -0.667, "mean_absolute_difference_as_percent_of_the_mean_size": 0.8, "mean_absolute_difference_in_changes_between_members_as_percent_of_their_mean_size": 20.0}}}]}